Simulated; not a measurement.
{"formula": "Hg2AsCl", "space_group": "Pmma", "property": "refractive index and optical absorption", "method": {"name": "r²SCAN+rVV10 by independent particles, moved to HSE06's gap, without excitons, local fields, phonons or spin–orbit coupling", "program": "dft", "known_error": "In our tests on 54 crystals with direct gaps over 1.2 eV, it missed the refractive index measured below the gap by 3% on average, while Abbe numbers were about a quarter too high, and absorption near the edge was often only half the measured."}, "notes": ["Local fields would lower the index and the absorption most for light polarised perpendicular to its layers. In our tests on four layered semiconductors, that index less the one within the layers was 0.2 to 0.6 too high, so a large birefringence may be half the real one, and a small one many times too small or of the wrong sign. If p, d or f levels of Hg form a band edge, spin–orbit coupling mixes them, which can brighten a weak or forbidden transition, though not one that parity forbids, and can shrink the spread between polarisations.", "The onsets share the error of HSE06's gap. In our tests on 150 semiconductors to which it gave 1 to 4 eV, HSE06 missed the measured gap by 0.3 eV on average, and was up to about 1 eV too narrow in ionic ones.", "The remaining notes are on the crystal's structure and ground state.", "Without spin–orbit coupling, a narrow gap in r²SCAN+rVV10 of a compound of Sb, Te, Hg or Tl can be too wide as well as too narrow."], "caution": "Some of these results are doubtful; see the notes after them.", "structure": {"cell": {"a": 7.08, "b": 4.727, "c": 6.628}, "sites": [["Hg", "2a", 0, 0, 0], ["Hg", "2f", 0.25, 0.5, 0.4056], ["As", "2e", 0.25, 0, 0.268], ["Cl", "2f", 0.25, 0.5, 0.8026]], "relaxed_in": "r²SCAN+rVV10", "starting_structure": "a calculated one from the Alexandria database"}, "values": {"refractive_index_at_long_wavelengths": 2.86, "electronic_permittivity": 8.34, "refractive_index_at_589_nm": 3.44, "refractive_index_at_589_nm_by_polarisation": {"along a": 2.76, "along b": 4.5, "along c": 3.06}, "birefringence_at_long_wavelengths": 0.87, "birefringence_at_589_nm": 1.739, "abbe_number": null, "onset_of_direct_absorption_at_1_per_μm_eV": 1.41, "onset_above_band_gap_eV": 0.4, "onset_of_direct_absorption_at_10_per_μm_eV": 2.16, "direct_absorption_at_589_nm_per_μm": 9.4, "efficiency_of_an_ideal_solar_cell_0.5_μm_thick_by_direct_absorption_percent": 21.6}, "ground_state": {"method": "r²SCAN+rVV10", "program": "dft", "energy_above_hull_meV_per_atom": 30, "magnetic_order": "none"}, "notes_on_the_results": {"notes": ["Every transition is moved up by 0.48 eV, which makes the least direct gap 1.01 eV, as in HSE06. That is also its band gap.", "The transition across r²SCAN+rVV10's least direct gap, at Γ, is forbidden or nearly so: its Kane energy 2|p|²/m is under 0.01 eV. The first transition at that point whose mean Kane energy is 1 eV or more lies 0.37 eV higher.", "Direct absorption that is under 1 per μm, but can still matter in a thick piece, begins at the least direct gap of 1.01 eV.", "Some polarisation reaches 1 per μm at 1.38 eV, and at 1.83 eV all of them do, a spread of 0.44 eV. By axis, it is first reached at 1.83 eV along a, 1.38 eV along b and 1.65 eV along c.", "Up to 8 eV, the mean ε₂, smoothed by 0.1 eV, has peaks of 8.6 at 2.5 eV, 8.6 at 5.0 eV and 5.9 at 7.3 eV.", "Light of 589 nm lies above the direct gap, so the index there is the real part of a complex one, which we haven't tested and which can change fast with the wavelength. The mean index rises by 0.0087 from 656 to 486 nm, for an Abbe number of 281.6, which doesn't count, since the crystal absorbs at or near those wavelengths.", "The mean indices, the absorption, its onsets and the efficiency are from n and k averaged over the three principal polarisations, whose permittivities are the eigenvalues of the complex tensor. The electronic permittivity is the mean of those eigenvalues in the static limit, and so needn't be the mean index squared. At 589 nm the three polarisations have indices of 2.76, 3.06 and 4.50, and coefficients 4πk/λ of 3.2, 6.3 and 19 per μm. Where the polarisations differ much, a real film or powder can be far from their mean, depending on its grains' size and orientation.", "Sunlight (AM1.5G) offers 47.5 mA/cm² above the band gap of 1.01 eV, of which a film 500 nm thick on a mirror, with no reflection at its front, absorbs 32.9. With only the radiative loss of a perfect absorber with that gap, a film's efficiency would be 21.6%.", "Spin–orbit coupling, which is left out, widens the least direct gap by 0.08 eV, and may move the onsets by as much.", "The remaining notes are on the crystal's structure and ground state.", "The crystal's relaxation began in space group P2_1/m with 8 atoms in the primitive cell, and ended within 0.03 Å of the higher symmetry of space group Pmma."]}, "run_times": {"this_property": ["HSE06 single point with band energies (8 atoms, 72 k-points, bands at 5 k-points): 27 s on 16 vCPUs (AMD EPYC).", "r²SCAN+rVV10 single point with independent-particle optics (8 atoms, 144 k-points, 72-point k-mesh for the optics, 102 bands, k·p interpolation between the k-points): 69 s on 4 vCPUs (Intel Xeon).", "r²SCAN+rVV10 single point with independent-particle optics (8 atoms, 144 k-points, 1 k-point for the optics, 13 empty bands): 35 s on 4 vCPUs (Intel Xeon).", "Together these used 14 vCPU-minutes."]}}